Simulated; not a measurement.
{"formula": "NaCaAlCl6", "space_group": "P312", "property": "refractive index and optical absorption", "method": {"name": "r²SCAN+rVV10 by independent particles, moved to HSE06's gap, without excitons, local fields, phonons or spin–orbit coupling", "program": "dft", "known_error": "In our tests on 54 crystals with direct gaps over 1.2 eV, it missed the refractive index measured below the gap by 3% on average, while Abbe numbers were about a quarter too high, and absorption near the edge was often only half the measured."}, "notes": ["The onsets rest on HSE06's gap, which is too narrow in such halides, and leave out excitons, which lower a real edge and so take back part of that error. In our tests on five, that gap lay from 1.5 eV under the measured edge of absorption to 0.3 above it.", "The remaining notes are on the crystal's structure and ground state.", "The gap of a halide in r²SCAN+rVV10 is typically 25 to 35% too narrow, by our tests."], "structure": {"cell": {"a": 6.539, "c": 5.924}, "sites": [["Na", "1a", 0, 0, 0], ["Ca", "1d", "1/3", "2/3", 0.5], ["Al", "1f", "2/3", "1/3", 0.5], ["Cl", "6l", 0.3765, 0.0421, 0.7306]], "relaxed_in": "r²SCAN+rVV10", "starting_structure": "a calculated one from the Alexandria database"}, "values": {"refractive_index_at_long_wavelengths": 1.69, "electronic_permittivity": 2.85, "refractive_index_at_589_nm": 1.71, "refractive_index_at_589_nm_by_polarisation": {"across c": 1.72, "along c": 1.69}, "birefringence_at_long_wavelengths": 0.022, "birefringence_at_589_nm": 0.024, "abbe_number": 48, "onset_of_direct_absorption_at_1_per_μm_eV": 6.2, "onset_above_band_gap_eV": 0.27, "onset_of_direct_absorption_at_10_per_μm_eV": 7.04, "direct_absorption_at_589_nm_per_μm": 0, "efficiency_of_an_ideal_solar_cell_0.5_μm_thick_by_direct_absorption_percent": 0.0}, "ground_state": {"method": "r²SCAN+rVV10", "program": "dft", "energy_above_hull_meV_per_atom": 45, "magnetic_order": "none"}, "notes_on_the_results": {"notes": ["Every transition is moved up by 0.77 eV, which makes the least direct gap 5.93 eV, as in HSE06. That is also its band gap.", "The transition across r²SCAN+rVV10's least direct gap, at Γ, is weak: its Kane energy 2|p|²/m is 0.92 eV, as a mean over polarisations (0.00 across c and 2.8 along c). The first transition at that point whose mean Kane energy is 1 eV or more lies 0.31 eV higher.", "Some polarisation reaches 1 per μm at 5.97 eV, and at 6.24 eV all of them do, a spread of 0.27 eV. By axis, it is first reached at 6.24 eV across c and 5.97 eV along c.", "Up to 13 eV, the mean ε₂, smoothed by 0.1 eV, has peaks of 6.0 at 9.7 eV and 4.4 at 11.5 eV."]}, "run_times": {"this_property": ["HSE06 single point with band energies (9 atoms, 36 k-points, bands at 6 k-points): 25 s on 16 vCPUs (Intel Xeon).", "r²SCAN+rVV10 single point with independent-particle optics (9 atoms, 96 k-points, 78 bands, k·p interpolation between the k-points): 37 s on 4 vCPUs (Intel Xeon).", "r²SCAN+rVV10 single point with independent-particle optics (9 atoms, 96 k-points, 1 k-point for the optics, 29 empty bands): 22 s on 4 vCPUs (Intel Xeon).", "Together these used 11 vCPU-minutes."]}}